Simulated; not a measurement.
{"step": "AlH3Cl* → AlH2Cl* + H*", "face": "RuAl(100)", "about": "Part of a network of reactions for the thermal atomic layer deposition of RuAl on itself. The slab was cut from the crystal at rev-vdW-DF2's lattice (a = 2.993 Å), and is 8.8 Å thick, with its lowest 57% of atoms held and Al outermost. In rev-vdW-DF2 it had the lowest surface energy of 8 endings of 5 low-index faces that aren't polar, each in its smallest cell, at chemical potentials midway between those of the film's equilibria with its two neighbouring solids. In rev-vdW-DF2's tests of this slab with Cl, CO and an adatom, a finer k-mesh than the energies' moved an energy of adsorption by up to 0.02 eV (0.9%), a wider cell (where the site was the same) by 0.02 eV (0.9%), and more held layers by 0.02 eV (1.2%), where the percentages are of those energies' mean size.", "method": "Plane-wave PAW DFT in our DFT code. rev-vdW-DF2 made the structures and vibrations, from starts that learned potentials proposed, and r²SCAN+rVV10, optB88-vdW and RPBE are single points on those structures. optB88-vdW is close kin to rev-vdW-DF2, so their agreement shows little, and RPBE has no dispersion, so it binds large fragments too weakly. A star marks what is adsorbed. Each fragment is alone in its cell on a clean face, where a film that grows is crowded and rough. Energies are electronic, with no zero-point energy unless they say so. The slab is Al48Ru36, with its lowest 48 atoms held, in a cell of 1.07 nm² by 25 Å, with a dipole correction. Its k-mesh is 2×2 shifted for structures and 3×3 for energies, which are extrapolated from a Gaussian smearing of 0.2 eV. Each energy had a search for lower electronic states. rev-vdW-DF2's also tested for a magnet, and the other methods have spin only where it found one. Wavenumbers are with the slab held still, so by the reduced mass the stretch of a bond to one of its atoms is too low, by up to about half where that atom is much the lighter. Reactants and products are each at their lowest found, and apart, from runs that aren't among those timed here. Atoms count as bonded within 1.22 times the sum of their covalent radii plus 0.1 Å, and hollows of different stacking aren't told apart.", "search": "The learned potential PET-MAD began 18 scans and 40 guesses with the bonds half made, and refined the lowest, which it also tried at 24 other places. Another learned potential climbed from 32 copies of the lowest tops. DFT tried 2 of the lowest paths, and a lower one may exist. Moves between sites and conformers are taken to be faster than the step. One calculator jumped between all these structures, which is the likely cause of any warning on its trajectory's energy.", "known_errors": ["Against 15 barriers of small molecules on Ru, Rh, Ir and NiAl, derived from measurements (three are those of functionals that match molecular beams, one of them RPBE), the mean absolute error was 0.41 eV (46% of the mean size) in rev-vdW-DF2, 0.50 (55%) in r²SCAN+rVV10, 0.35 (39%) in optB88-vdW and 0.16 (18%) in RPBE. On average rev-vdW-DF2 put the 7 from the gas 0.56 eV (77%) too low, the 5 splittings on the surface 0.29 eV (31%) too low and the 3 recombinations 0.28 eV (22%) too high. In rev-vdW-DF2, 29 differences between them of over 0.2 eV (0.87 on average) were 58% off, and 86% had the right sign. So rev-vdW-DF2 missed our pass mark (0.2 eV and 25%, with differences under 50% off and 85% right in sign). RPBE met it. Trends between faces are barely tested. No measured case had a halogen, a precursor or a large ligand, or was on Mo or a silicide.", "In all 26 whole reactions that were checked against tabulated enthalpies (of metal halides, carbonyls and RuO₄), all four methods put the way from the gaseous precursor to the film too far uphill, by a mean 1.6 to 1.9 eV a molecule (47% to 57% of the mean size). Their spread doesn't show this error, and how it's shared among the steps is unknown.", "A random 162 steps were searched again on PET-MAD alone, about three times as hard and from another seed. In rev-vdW-DF2 its top was over 0.1 eV lower (about 14% of a typical barrier) in 24, and that much higher in 11. Only 10 of the lower ones were converged saddles that lead to the products, and those were at most 0.5 eV lower.", "As a test of the program alone, VASP made r²SCAN+rVV10 single points on the same structures for 1099 steps of smaller fragments without spin. Its barriers differed from our DFT code's by a mean 0.004 eV (0.6% of their mean size), and by at most 0.03."], "outcome": "The top is a saddle that was converged on DFT's forces, with a negative curvature along its mode. DFT relaxations from its two sides gave the structures before and after it. Those could stop at 0.05 eV/Å, so either may be a shelf and no true minimum.", "top_above_the_reactants_eV": {"rev-vdW-DF2": 0.99, "r²SCAN+rVV10": 1.12, "optB88-vdW": 0.97, "RPBE": 0.93, "range": "0.19 eV, 19% of their mean size (0.15 eV without RPBE)"}, "reaction_energy_eV": {"rev-vdW-DF2": 0.57, "r²SCAN+rVV10": 0.69, "optB88-vdW": 0.51, "RPBE": 0.43, "range": "0.26 eV, 47% of their mean size (0.18 eV without RPBE)", "signs": "agree"}, "rates": {"about": "By transition-state theory, at kT/h over the highest in free energy of the top and the two sides, with no tunnelling, diffusion or count of equivalent paths. Where two fragments meet, a constant is per site, and is to be multiplied by both coverages. The adsorbate's atoms vibrate harmonically on a rigid slab, with imaginary modes and those under 50 cm⁻¹ raised to that, which understates the entropy of what is loosely bound.", "°C": [200, 300, 400], "forward": {"rev-vdW-DF2_zero_point_change_to_the_top_eV": -0.09, "rev-vdW-DF2_prefactor_over_the_top_at_300_°C_per_s": "3.4e+13", "log10_rate_constant_per_s": {"rev-vdW-DF2": [3.8, 5.6, 6.9], "r²SCAN+rVV10": [2.5, 4.5, 5.9], "optB88-vdW": [4.1, 5.8, 7.0], "RPBE": [4.5, 6.2, 7.3], "range": [2.0, 1.7, 1.4], "range_without_RPBE": [1.6, 1.3, 1.1]}}, "backward": {"rev-vdW-DF2_zero_point_change_to_the_top_eV": -0.06, "rev-vdW-DF2_prefactor_over_the_top_at_300_°C_per_s": "5.9e+12", "log10_rate_constant_per_s": {"rev-vdW-DF2": [8.8, 9.6, 10.1], "r²SCAN+rVV10": [8.8, 9.5, 10.0], "optB88-vdW": [8.5, 9.2, 9.8], "RPBE": [8.0, 8.9, 9.5], "range": [0.8, 0.7, 0.6], "range_without_RPBE": [0.3, 0.4, 0.3]}}}, "in_rev-vdW-DF2": {"apart": {"AlH3Cl*": "Al to 4 Al and 1 Ru; Cl to 1 Al; H to 1 Al (×3)", "AlH2Cl*": "Al to 4 Al and 1 Ru; H to 1 Al (×2)", "H*": "H to 1 Al"}, "along_the_path": {"before": {"eV_against_the_top_on_the_structures_mesh": -1.0, "parting_Al1–H5_Å": 1.77, "bonded": "Al to 4 Al and 1 Ru; Cl to 1 Al; H to 1 Al (×3)"}, "top": {"eV_against_the_top_on_the_structures_mesh": 0.0, "parting_Al1–H5_Å": 3.84, "bonded": "Al to 4 Al and 1 Ru; Cl to 1 Al; H to 1 Al (×3)"}, "after": {"eV_against_the_top_on_the_structures_mesh": -0.33, "parting_Al1–H5_Å": 5.04, "bonded": "Al to 4 Al and 1 Ru; Cl to 1 Al; H to 1 Al (×3)"}}, "at_the_top": {"bonds_to_the_slab_Å": {"Al1–Ru(s)": [2.51], "Al1–Al(s)": [2.53, 2.6, 2.81, 2.98], "Cl2–Al(s)": [2.73], "H3–Al(s)": [1.93], "H4–Al(s)": [1.78], "H5–Al(s)": [1.77]}, "own_bonds_Å": {"Al1–Cl2": 2.21, "Al1–H3": 1.71, "Al1–H4": 1.73}, "bader_charge_e": -1.22, "bader_charges_e": {"Al1": 2.08, "Cl2": -0.85, "H3": -0.82, "H4": -0.84, "H5": -0.79}, "work_function_eV": {"clean": 3.36, "with_it": 3.98}, "d_band_centre_of_the_bonded_atoms_when_clean_eV": -1.24, "largest_move_of_a_slab_atom_Å": 0.36, "wavenumbers_cm-1": "100i 50 92 174 238 283 434 594 628 677 826 1212 1228 1356 1428", "structure_Å": "Al1 0.00 0.00 1.59; Cl2 -0.16 -1.87 2.76; H3 -0.55 1.56 2.01; H4 1.68 0.32 1.86; H5 -3.27 -2.00 1.49; Ru(s) -0.24 -0.18 -0.90; Al(s) -0.67 2.05 0.15; Al(s) 2.03 0.28 0.11; Al(s) -2.47 -0.73 0.09; Al(s) 0.18 -2.37 0.09; Al(s) -3.88 -2.97 0.13"}}, "run_times": ["a search for a fragment's poses with the learned potential PET-MAD (89 atoms): 236 s on 16 vCPUs (AMD EPYC).", "a search for a step's saddles with the learned potential PET-MAD (89 atoms): 493 s on 16 vCPUs (AMD EPYC).", "rev-vdW-DF2 search for a saddle and its ends in our DFT code, with the learned potential PET-MAD choosing the steps, 2 runs (89 atoms): 196 to 486 s each on 16 vCPUs (AMD EPYC).", "rev-vdW-DF2 relaxation of a slab in our DFT code (84 atoms): 28 s on 16 vCPUs (AMD EPYC).", "rev-vdW-DF2 single point on a slab in our DFT code, with a search for lower electronic states, 3 runs (84 to 89 atoms): 19 to 322 s each on 16 vCPUs (AMD EPYC).", "r²SCAN+rVV10 single point on a slab in our DFT code, with a search for lower electronic states, 2 runs (84 to 89 atoms): 89 to 133 s each on 16 vCPUs (AMD EPYC).", "optB88-vdW single point on a slab in our DFT code, with a search for lower electronic states, 2 runs (84 to 89 atoms): 41 to 42 s each on 16 vCPUs (AMD EPYC).", "RPBE single point on a slab in our DFT code, with a search for lower electronic states, 2 runs (84 to 89 atoms): 21 to 42 s each on 16 vCPUs (AMD EPYC).", "searches for saddles and their ends with a learned potential, and not DFT (89 atoms): 16 s on one shared H100.", "rev-vdW-DF2 force constants of an adsorbate by finite differences in our DFT code (89 atoms): 460 s on 16 vCPUs (AMD EPYC)."]}